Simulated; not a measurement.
{"formula": "Y2ScSn2", "space_group": "P4/mbm", "property": "Mössbauer parameters", "of": {"nucleus": "119Sn"}, "method": {"name": "r²SCAN", "program": "dft", "known_error": "In our tests its isomer shifts missed 27 measured ones by 0.12 mm/s on average, and its splittings were typically a quarter off, and too large for tin(II)."}, "notes": ["The parameters are for atoms at rest. Velocities are for the γ ray of 23.87 keV. The splitting has the sign of eQVzz, for the excited level's tabulated quadrupole moment Q of −132 mb (Stone, IAEA, INDC(NDS)-0833, 2021).", "The hyperfine field rests on the calculated magnetic order, leaves out its orbital and dipolar parts, and isn't given as a value. At Sb in Pd₂MnSb it was 15% too large (Phys. Rev. C 13, OSTI 7362589).", "The isomer shift is against CaSnO₃ or SnO₂, from the density at the nucleus by a straight line that is fitted to the measured shifts of 27 sites. How well it ranks similar crystals hasn't been tested.", "Spin–orbit coupling is left out, which can move the gradients at and beside Sn. In our tests it moved some heavy elements' by next to nothing, and Bi's in Bi₂Se₃ by over half.", "The gradients are those of the magnetic state, whose order, uneven filling of the orbitals or slight distortion can give a site a gradient or an asymmetry that the structure's symmetry forbids."], "caution": "The crystal's structure or ground state is in some doubt; see the notes after the results.", "structure": {"cell": {"a": 7.75, "c": 4.481}, "sites": [["Y", "4g", 0.1709, 0.6709, 0], ["Sc", "2b", 0, 0, 0.5], ["Sn", "4h", 0.3653, 0.8653, 0.5]], "relaxed_in": "r²SCAN", "starting_structure": "a calculated one from the Alexandria database"}, "values": {"sites": {"Sn": {"isomer_shift_mm_per_s": 1.79, "quadrupole_splitting_mm_per_s": -1.23, "Vzz_1e21_V_per_m2": 14.8, "asymmetry": 0.01, "Vzz_axis": "at right angles to c (towards a neighbouring Sn)", "contact_hyperfine_field_T": null}}}, "ground_state": {"method": "r²SCAN", "program": "dft", "energy_above_hull_meV_per_atom": 61, "magnetic_order": "ferromagnetic", "kind_of_order_is_decided_in_this_method": false}, "notes_on_the_results": {"notes": ["At Sn the calculation gives a contact hyperfine field of −1.1 T, counted as positive along the crystal's net spin moment.", "By Löwdin's projections, Sn's valence shell holds 1.35 s and 3.29 p electrons, of which the p orbital along the axis of Vzz holds 0.93 electrons, and the two across it 1.18 each on average. These counts move charge from anions to cations, so they compare only between sites with like neighbours, and to about 0.03 electron. In our tests such counts followed large changes of a gradient, but not always those of about 10%. In a few test crystals an s electron was worth about +3.6 mm/s of shift, and a p electron −0.4.", "The remaining notes are on the crystal's structure and ground state.", "The magnetic order is undecided, since the lowest states are too close to rank with confidence. DFT often gives a metal weak moments that the real one lacks, so this one's may not be real."]}, "run_times": {"this_property": ["r²SCAN single point with electric field gradients, 2 runs (10 atoms, spin-polarised): 41 s (686 k-points) and 90 s (1,458 k-points) on 16 vCPUs (AMD EPYC).", "r²SCAN single point (10 atoms, 350 k-points, spin-polarised): 34 s on 16 vCPUs (AMD EPYC).", "Together these used 44 vCPU-minutes."]}}